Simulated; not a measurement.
{"title": "β-hydride elimination, on α-cristobalite SiO₂(101) with 4.9 single silanols per nm²: first W(NtBu)₂(NMe₂)₂ binds at O–H and loses NMe₂ as HNMe₂; and in this step the grafted group's NMe₂ gives a hydrogen to the central atom and leaves", "sort": "β-hydride elimination", "process": "Steps of this sort occur in a precursor's thermal decomposition, as in chemical vapour deposition. These molecules and this surface are one of many combinations that were calculated for comparison, and need not be a working process.", "equation": "O–W(NtBu)₂(NMe₂)* → O–WH(NtBu)₂* + MeN=CH₂", "notation": "A star marks what is bound to the surface. The atoms before a grafted atom count the surface's hydrogens that its ligands have taken, and it may be bonded to more. NtBu is tert-butylimido and NMe₂ is dimethylamido.", "surface": "α-cristobalite SiO₂(101) with 4.9 single silanols per nm², carrying the product of O–H* + W(NtBu)₂(NMe₂)₂ → O–W(NtBu)₂(NMe₂)* + HNMe₂. Its W atom is bonded to one O of the face's own", "molecules": ["W(NtBu)₂(NMe₂)₂, bis(tert-butylimido)bis(dimethylamido)tungsten (BTBMW)"], "series": [{"series": "on α-cristobalite SiO₂(101) with 4.9 single silanols per nm²: first M(NtBu)₂(NMe₂)₂ binds at O–H and loses NMe₂ as HNMe₂; and in this step the grafted group's NMe₂ gives a hydrogen to the central atom and leaves", "what_changes": "the central atom M", "here": "W"}], "method": {"slab": "The slab was cut from the bulk crystal, with two sheets of tetrahedra. Its lowest layers are held at the bulk's places, and their cut bonds are capped with H. Its top was annealed with the learned potential PET-MAD-S 1.6, and r²SCAN+rVV10 then chose among several forms. The cell has r²SCAN+rVV10's own lattice constants. For this record DFT relaxed all but the 40 held atoms of the slab's 149 (WSi₃₂C₁₀H₃₉N₃O₆₄), in a periodic cell of 12.86 by 12.86 Å at 99° (1.63 nm²) that is 25 Å high. Any DFT that went into making the slab beforehand, as for its lattice constants, was done in our DFT code, another plane-wave PAW code.", "dft": "Plane-wave PAW DFT in VASP 6.6.1, with a cutoff of 500 eV, the Γ point alone, Gaussian smearing of 0.01 eV and a dipole correction. Each gas is one molecule in a box, at the same cutoff. The PAW datasets are VASP's C_GW_new, H_GW, N_GW_new, O_GW_new, Si and W_sv_GW, whose projectors are applied in real space on slabs. Structures were converged on r²SCAN+rVV10's own forces, to 0.03 eV/Å unless a doubt says otherwise, by our optimiser, in which a learned potential only chooses the next point. Each energy is then a single point from a fresh start, with its total moment held at a whole number. Where a closed shell on a slab had orbitals that polarise easily, or a narrow gap, a start with opposed moments was tried too, and a triplet if that won, if the gap was narrow or, in r²SCAN+rVV10, if one atom had filled and empty levels close together. A molecule with a small gap was tried at other total moments. Other methods began from r²SCAN+rVV10's moments, and on a slab kept an open shell's total. The lowest state is given, and that search can miss a lower one. The values in HSE06-D3(BJ), rev-vdW-DF2 and RPBE are such single points on r²SCAN+rVV10's structures, and not those methods' own minima or saddles. RPBE has no dispersion term, so can put a state that dispersion binds, as it does a large adsorbed molecule, far too high. Short launches in RPBE start each run, seed its spins, and print the charges of r²SCAN+rVV10's orbitals, which they then hold still. Their energies and forces, of which VASP can warn, aren't used.", "search": "Paths were searched with the potential PET-MAD (PET-MAD-S 1.6, learned from r²SCAN without spin), with D3(BJ) added. From 2 choices of reacting atoms it relaxed 224 poses with the bonds half made, tried to climb from 36 of them to saddles, and drove the bonds from 20 other starts, and found 12 paths, repeats included. A second learned potential made 147 further searches for saddles. 6 of the lowest paths were then tried in DFT. The record gives one that runs downhill from the gas if there is one, and otherwise the lowest, preferring those without side reactions. Each saddle has a negative curvature in DFT, and was followed down on both sides. A lower path, or another reaction altogether, may exist.", "zero_point_terms": "They are harmonic, from the vibrations of 13 atoms at and around the reacting bonds, with all the others held. Each is for r²SCAN+rVV10's own states, and needn't suit a method whose value is between others. DFT's are from central differences of 0.03 Å, which soften the turning of an X–H, so that a free H₂'s or HF's reads up to about 200i cm⁻¹. "}, "known_errors": ["This sort of step hasn't been checked against measurements. Where 17 of our saddles' energies from the gas were set against experiments, mostly for small molecules on silicon and metals, r²SCAN+rVV10 was off by 0.38 eV on average (70% of their mean size), and too low in 16. On the same structures the error was 0.30 eV (55%) in rev-vdW-DF2, 0.28 eV (51%) in RPBE. These checks, and any counts of repeated searches, are from calculations in our DFT code, another code. On our DFT code's structures for 81 cases, VASP's barriers and energies differed from that code's by a mean 0.016 eV in r²SCAN+rVV10 (1.4% of their mean size), by 0.009 eV or less in HSE06-D3(BJ) and RPBE (under 1%), and by 0.031 eV in rev-vdW-DF2 (3%). In the 38 quickest of 64 cases that were repeated whole, r²SCAN+rVV10's values differed by a median 0.013 eV (1%). But three of those searches ended with another path or site, and had values up to fourfold, or 1.5 eV, apart.", "In 97 random steps of this kind, searched with one potential, a second search with twice the tries found a path more than 0.1 eV lower, or one with no barrier, in 16, where barriers averaged 0.9 eV. Three slower ones hadn't ended, and neither search can find a mechanism that wasn't among its routes.", "In our DFT code, a finer k-mesh moved barriers and reaction energies by under 0.01 eV on average (under 1%), and by 0.17 eV at most.", "Energies are electronic ones, extrapolated to no smearing, with no zero-point, thermal or entropy terms and no spin–orbit coupling. They hold for this slab and coverage, and the slab's size wasn't varied for this case."], "reacting_bonds": {"site_and_mechanism": "from a CH₃ bonded to one N", "bonds_to_form": ["W112–H144"], "bonds_to_break": ["C141–H144"], "bonds_free_to_break_or_stay": ["W112–N142"]}, "outcome": "One saddle was found on the path.", "values": [{"quantity": "barrier", "definition": "The energy of the saddle less that of the surface before the step.", "eV": {"r²SCAN+rVV10": 2.33, "HSE06-D3(BJ)": 2.49, "rev-vdW-DF2": 2.24, "RPBE": 2.45}, "agreement": "The slab's 3 methods with dispersion span 0.25 eV, or 11% of r²SCAN+rVV10's value.", "zero_point_term_to_add_eV": {"r²SCAN+rVV10": -0.13}}, {"quantity": "reverse barrier", "definition": "The energy of the saddle less that of the path's end.", "eV": {"r²SCAN+rVV10": 0.65, "HSE06-D3(BJ)": 0.7, "rev-vdW-DF2": 0.63, "RPBE": 0.68}, "agreement": "The slab's 3 methods with dispersion span 0.07 eV, or 11% of r²SCAN+rVV10's value.", "zero_point_term_to_add_eV": {"r²SCAN+rVV10": -0.04}}, {"quantity": "reaction energy", "definition": "The energy of the products apart less that of the surface before the step. It's negative where the step releases energy. The surface after was relaxed from this path's end, and may not be in its lowest form.", "eV": {"r²SCAN+rVV10": 2.23, "HSE06-D3(BJ)": 2.25, "rev-vdW-DF2": 2.08, "RPBE": 1.48}, "agreement": "The slab's 3 methods with dispersion agree on the sign, and span 0.17 eV, or 8% of r²SCAN+rVV10's value. RPBE, without dispersion, has the same sign as r²SCAN+rVV10.", "zero_point_term_to_add_eV": {"r²SCAN+rVV10": -0.18}}, {"quantity": "reaction energy before anything leaves", "definition": "The energy of the path's end less that of the surface before the step.", "eV": {"r²SCAN+rVV10": 1.67, "HSE06-D3(BJ)": 1.79, "rev-vdW-DF2": 1.61, "RPBE": 1.77}, "agreement": "The slab's 3 methods with dispersion agree on the sign, and span 0.18 eV, or 11% of r²SCAN+rVV10's value. RPBE, without dispersion, has the same sign as r²SCAN+rVV10.", "zero_point_term_to_add_eV": {"r²SCAN+rVV10": -0.09}}, {"quantity": "desorption energy of what leaves", "definition": "The energy of the products apart less that of the path's end. It includes the surface's relaxation afterwards, and no barrier to it was searched for.", "eV": {"r²SCAN+rVV10": 0.55, "HSE06-D3(BJ)": 0.46, "rev-vdW-DF2": 0.47, "RPBE": -0.29}, "agreement": "The slab's 3 methods with dispersion agree on the sign, and span 0.09 eV, or 16% of r²SCAN+rVV10's value. RPBE, without dispersion, has the opposite sign to r²SCAN+rVV10.", "zero_point_term_to_add_eV": {"r²SCAN+rVV10": -0.09}}], "rate_constants": {"about": "log₁₀ of rates in s⁻¹ over one saddle at one site, by harmonic transition-state theory. Each takes its method's energies, and r²SCAN+rVV10's quantum vibrations of the atoms that the zero-point terms cover, with those under 50 cm⁻¹ raised to that. The spread is that of the methods with dispersion. It isn't the whole error, since tunnelling, other paths, anharmonic motion and the other atoms' entropy are left out. None is given where a barrier is too low for the theory, or from a molecule that the method binds by under 3kT. They haven't been checked against measurements, and aren't rates of growth or etching.", "tables": [{"of": "From the surface before the step over the saddle.", "rates": [{"celsius": 100, "log10_per_second": {"r²SCAN+rVV10": -17.2, "HSE06-D3(BJ)": -19.4, "rev-vdW-DF2": -16.1, "RPBE": -18.9}, "spread_in_decades": 3.3}, {"celsius": 200, "log10_per_second": {"r²SCAN+rVV10": -10.9, "HSE06-D3(BJ)": -12.7, "rev-vdW-DF2": -10.1, "RPBE": -12.2}, "spread_in_decades": 2.6}, {"celsius": 300, "log10_per_second": {"r²SCAN+rVV10": -6.8, "HSE06-D3(BJ)": -8.3, "rev-vdW-DF2": -6.1, "RPBE": -7.9}, "spread_in_decades": 2.2}, {"celsius": 400, "log10_per_second": {"r²SCAN+rVV10": -3.9, "HSE06-D3(BJ)": -5.2, "rev-vdW-DF2": -3.3, "RPBE": -4.9}, "spread_in_decades": 1.9}]}, {"of": "Backwards from the path's end over the saddle. The molecule can desorb instead, so this doesn't rank gases by how readily they react.", "rates": [{"celsius": 100, "log10_per_second": {"r²SCAN+rVV10": 4.1, "HSE06-D3(BJ)": 3.5, "rev-vdW-DF2": 4.3, "RPBE": null}, "spread_in_decades": 0.8}, {"celsius": 200, "log10_per_second": {"r²SCAN+rVV10": 5.8, "HSE06-D3(BJ)": 5.4, "rev-vdW-DF2": 6.1, "RPBE": null}, "spread_in_decades": 0.7}, {"celsius": 300, "log10_per_second": {"r²SCAN+rVV10": 7.0, "HSE06-D3(BJ)": 6.6, "rev-vdW-DF2": 7.2, "RPBE": null}, "spread_in_decades": 0.6}, {"celsius": 400, "log10_per_second": {"r²SCAN+rVV10": 7.8, "HSE06-D3(BJ)": 7.5, "rev-vdW-DF2": 8.0, "RPBE": null}, "spread_in_decades": 0.5}]}]}, "notes": ["Where two minima follow each other on the path, the saddle between them wasn't located. They can differ in conformation or in bonding.", "A separate search over sites and conformers found no product of this equation alone that lies more than 0.05 eV below this path's.", "HSE06-D3(BJ)'s exact exchange is on VASP's coarser grid (PRECFOCK = Fast). "], "states": {"about": "All of these are r²SCAN+rVV10's, unless a key names another method. An atom's number is its place in the cell, and a bonded neighbour is any atom within about 1.3 times the sum of the covalent radii, which at a saddle can be a mere contact. Energies count from the surface before the step, with any arriving gas far away. An imaginary wavenumber is from DFT's curvature along a direction that the optimiser's model gave, so its size is roughly a lower limit. Stiff vibrations are the harmonic ones above 1300 cm⁻¹, of the atoms around the reacting bonds alone. A slab's gap and edges are those of the whole thin slab at its k-points, surface states and underside included, so they aren't the material's own. Where a molecule has no bound empty level, its LUMO is a state of its box. The dipole is the whole cell's, and is positive where its positive end is on top. Bader's charges are from VASP's smooth valence density, in basins that critic2 found, and in tests lay up to 0.23 e from those of our DFT code (about 6% of Si's, and 10% of H's). ", "in_order": [{"state": "the surface before the step", "is": "a minimum", "energy_eV": 0.0, "lengths_Å": {"W112–H144": 2.89, "C141–H144": 1.09, "W112–N142": 1.94}, "bonded_neighbours_Å": {"W112": "N117 1.75, N131 1.79, N142 1.94, O98 1.91", "C141": "H144 1.09, H145 1.10, H146 1.10, N142 1.46", "N142": "C143 1.45, C141 1.46, W112 1.94", "H144": "C141 1.09"}, "bader_charges_e": {"W112": 2.51, "C141": 0.38, "N142": -1.24, "H144": 0.02}, "gap_eV": {"r²SCAN+rVV10": 4.2, "HSE06-D3(BJ)": 5.09}, "band_edges_from_the_vacuum_eV": {"r²SCAN+rVV10": {"highest_filled": -5.59, "lowest_empty": -1.38}, "HSE06-D3(BJ)": {"highest_filled": -6.15, "lowest_empty": -1.06}}, "dipole_e_Å": 0.43}, {"state": "the path's start", "is": "a minimum", "energy_eV": 0.0, "lengths_Å": {"W112–H144": 2.89, "C141–H144": 1.09, "W112–N142": 1.94}}, {"state": "intermediate 1", "is": "a minimum", "energy_eV": 0.01, "lengths_Å": {"W112–H144": 3.04, "C141–H144": 1.09, "W112–N142": 1.94}}, {"state": "the saddle", "is": "a saddle", "energy_eV": 2.33, "lengths_Å": {"W112–H144": 1.83, "C141–H144": 2.09, "W112–N142": 2.2}, "angles_deg": {"C141–H144–W112": 85, "N142–W112–H144": 74}, "imaginary_wavenumber_per_cm": 306, "bonded_neighbours_Å": {"W112": "N117 1.75, N131 1.79, N142 2.20, H144 1.83, O98 1.94, C141 2.65", "C141": "H145 1.09, H146 1.09, N142 1.29, W112 2.65", "N142": "C141 1.29, C143 1.46, W112 2.20", "H144": "W112 1.83"}, "bader_charges_e": {"W112": 2.42, "C141": 0.64, "N142": -1.34, "H144": -0.39}, "gap_eV": {"r²SCAN+rVV10": 2.86, "HSE06-D3(BJ)": 3.74}, "dipole_e_Å": 0.76}, {"state": "the path's end", "is": "a minimum", "energy_eV": 1.67, "lengths_Å": {"W112–H144": 1.77, "C141–H144": 3.03, "W112–N142": 2.2}, "bonded_neighbours_Å": {"W112": "N117 1.75, N131 1.81, N142 2.20, H144 1.77, O98 1.92", "C141": "H145 1.08, H146 1.09, N142 1.27", "N142": "C141 1.27, C143 1.46, W112 2.20", "H144": "W112 1.77"}, "bader_charges_e": {"W112": 2.42, "C141": 0.78, "N142": -1.29, "H144": -0.39}, "gap_eV": {"r²SCAN+rVV10": 2.72, "HSE06-D3(BJ)": 3.68}, "dipole_e_Å": 0.96}, {"state": "the surface after the step", "is": "a minimum", "lengths_Å": {"W112–H144": 1.7}, "stiff_vibrations_per_cm": [2047], "bonded_neighbours_Å": {"W112": "H144 1.70, N117 1.74, N131 1.78, O98 1.90", "H144": "W112 1.70"}, "bader_charges_e": {"W112": 2.32, "H144": -0.31}, "gap_eV": {"r²SCAN+rVV10": 3.74, "HSE06-D3(BJ)": 4.74}, "band_edges_from_the_vacuum_eV": {"r²SCAN+rVV10": {"highest_filled": -6.18, "lowest_empty": -2.43}, "HSE06-D3(BJ)": {"highest_filled": -6.79, "lowest_empty": -2.04}}, "dipole_e_Å": 0.18}, {"state": "the leaving gas", "is": "a molecule of C₂H₅N", "bonded_neighbours_Å": {"C141": "H145 1.09, H146 1.10, N142 1.26", "N142": "C141 1.26, C143 1.45"}, "bader_charges_e": {"C141": 0.77, "N142": -1.25}, "homo_lumo_gap_eV": {"r²SCAN+rVV10": 4.94, "HSE06-D3(BJ)": 6.16}}]}, "structures": {"about": "Positions in Å of the reacting groups and the atoms that hold them, with the vacuum along +z. The slab is periodic in its plane, so two bonded atoms may be printed a cell apart. The minima and saddles are r²SCAN+rVV10's.", "the path's start": "O98 1.28 11.35 13.73; W112 1.34 11.61 15.62; N117 2.03 10.20 16.39; N131 2.17 13.15 16.00; C141 -1.34 10.66 16.41; N142 -0.48 11.83 16.25; C143 -1.12 13.05 16.73; H144 -0.83 9.76 16.07; H145 -2.25 10.78 15.82; H146 -1.62 10.52 17.46; H147 -1.36 12.97 17.80; H148 -2.06 13.21 16.19; H149 -0.47 13.91 16.57", "the saddle": "O98 1.56 11.27 13.80; W112 1.07 11.60 15.64; N117 1.69 10.14 16.41; N131 2.01 13.09 15.95; C141 -1.13 12.78 16.51; N142 -0.40 11.99 17.23; C143 -1.07 10.84 17.83; H144 -0.55 11.71 14.82; H145 -0.69 13.67 16.09; H146 -2.22 12.67 16.43; H147 -1.19 10.05 17.08; H148 -2.05 11.12 18.21; H149 -0.45 10.45 18.63", "the path's end": "O98 1.59 11.26 13.80; W112 1.07 11.65 15.61; N117 1.54 10.19 16.47; N131 2.01 13.15 15.95; C141 -0.79 13.42 17.33; N142 -0.46 12.22 17.08; C143 -1.25 11.14 17.66; H144 -0.54 11.65 14.89; H145 -0.23 14.24 16.89; H146 -1.65 13.64 17.98; H147 -1.63 10.52 16.85; H148 -2.07 11.53 18.26; H149 -0.59 10.52 18.27"}, "run_times": ["search for the lowest product with the learned potential PET-MAD and D3(BJ), 2 runs (149 to 159 atoms): 610 to 1,139 s each on 16 vCPUs (AMD EPYC).", "first guesses at the step's saddles with the learned potential PET-MAD and D3(BJ), 2 runs (149 to 159 atoms): 479 to 1,074 s each on 16 vCPUs (AMD EPYC, Intel Xeon).", "relaxations with a learned potential, and not DFT, 2 runs (141 to 149 atoms): 19 to 53 s each on one shared H100.", "checks of the proposed structures with the learned potential PET-MAD and D3(BJ), 3 runs (149 to 159 atoms): 76 to 248 s each on 8 vCPUs (AMD EPYC, Intel Xeon).", "r²SCAN+rVV10 relaxation in VASP, with the learned potential PET-MAD choosing the steps (112 atoms): 765 s on 16 vCPUs (AMD EPYC).", "r²SCAN+rVV10 single point in VASP, after a rough start in RPBE, 15 runs (112 to 149 atoms): 283 to 1,825 s each on 32 vCPUs (AMD EPYC, Intel Xeon).", "r²SCAN+rVV10 relaxation of a molecule in VASP, with the learned potential PET-MAD choosing the steps, 4 runs (8 to 47 atoms): 352 to 4,562 s each on 8 vCPUs (AMD EPYC, Intel Xeon).", "r²SCAN+rVV10 single point of a molecule in VASP, after a rough start in RPBE, 2 runs (8 to 47 atoms): 131 to 547 s each on 8 vCPUs (AMD EPYC).", "r²SCAN+rVV10 relaxation in VASP, with the learned potential PET-MAD choosing the steps, 10 runs (141 to 149 atoms): 562 to 2,586 s each on 32 vCPUs (AMD EPYC, Intel Xeon).", "search for the step's paths with the learned potential PET-MAD and D3(BJ) (149 atoms): 4,368 s on 16 vCPUs (Intel Xeon).", "searches for saddles and their ends with a learned potential, and not DFT, 3 runs (149 atoms): 19 to 91 s each on one shared H100.", "turning groups about their bonds, with no energies: 4 s on 4 vCPUs (AMD EPYC).", "r²SCAN+rVV10 search for saddles and their ends in VASP, with the learned potential PET-MAD choosing the steps (149 atoms): 21,732 s on 32 vCPUs (AMD EPYC).", "rev-vdW-DF2 single point of a molecule in VASP, after a rough start in RPBE (8 atoms): 51 s on 8 vCPUs (AMD EPYC).", "RPBE single point of a molecule in VASP, after a rough start in RPBE (8 atoms): 45 s on 8 vCPUs (Intel Xeon).", "HSE06-D3(BJ) single point of a molecule in VASP, after a rough start in RPBE (8 atoms): 42 s on 8 vCPUs (AMD EPYC).", "rev-vdW-DF2 single point in VASP, after a rough start in RPBE, 4 runs (141 to 149 atoms): 620 to 1,150 s each on 16 vCPUs (AMD EPYC, Intel Xeon).", "RPBE single point in VASP, after a rough start in RPBE, 4 runs (141 to 149 atoms): 470 to 761 s each on 16 vCPUs (AMD EPYC, Intel Xeon).", "HSE06-D3(BJ) single point in VASP, after a rough start in RPBE, 4 runs (141 to 149 atoms): 1,948 to 3,160 s each on 32 vCPUs (AMD EPYC).", "r²SCAN+rVV10 force constants by finite differences in VASP, 4 runs (141 to 149 atoms): 3,920 to 9,529 s each on 32 vCPUs (AMD EPYC, Intel Xeon).", "r²SCAN+rVV10 force constants by finite differences in VASP (8 atoms): 4,558 s on 8 vCPUs (Intel Xeon)."]}